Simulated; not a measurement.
{"formula": "CdSe", "space_group": "F-43m", "property": "relaxed structure and ground state", "method": {"name": "revPBE+D3", "program": "dft", "in_general": "The crystal is relaxed with density functional theory in a plane-wave PAW code, using revPBE+D3, with spin. That is revPBE, a GGA functional, with the D3(BJ) correction for dispersion forces. DFT starts from a learned potential's guess (PET-MAD or PET-OMat) where that lies near the starting structure, and from the starting structure too where the guess goes far. A few collinear magnetic orders are tried wherever a moment survives, and the relaxation keeps the starting symmetry unless such an order lowers it. All this is at 0 K, for perfectly ordered crystals, without zero-point energy, spin–orbit coupling or a Hubbard U."}, "structure": {"cell": {"a": 6.088}, "sites": [["Cd", "4a", 0, 0, 0], ["Se", "4c", 0.25, 0.25, 0.25]], "relaxed_in": "revPBE+D3", "starting_structure": "a calculated one from the Materials Project", "before_relaxation": {"space_group": "F-43m", "cell": {"a": 6.141}, "sites": [["Cd", "4a", 0, 0, 0], ["Se", "4c", 0.25, 0.25, 0.25]]}}, "values": {"volume_Å3_per_atom": 28.21, "density_g_per_cm3": 5.63, "formation_energy_eV_per_atom": -0.513, "band_gap_eV": 0.73, "least_direct_gap_eV": 0.73, "magnetic_order": "none"}, "notes_on_the_results": {"notes": ["Relaxed CdSe: space group F-43m, 2 atoms in the primitive cell, 28.21 Å³ per atom, 5.63 g/cm³", "Neighbours: Cd has 4 Se at 2.64 Å [CdSe₄ tetrahedron]. Se has 4 Cd at 2.64 Å.", "Formation energy: −0.513 eV per atom, from hcp Cd (space group P6_3/mmc) and trigonal Se (space group P3_121).", "Magnetism: no moments survive from a start with parallel spins.", "Band gap (revPBE+D3): 0.73 eV, direct, at Γ."]}, "run_times": {"this_calculation": ["revPBE+D3 single point, 3 runs (2 atoms): from 4 s (6×6×6 k-mesh, spin-polarised) to 5 s (12×12×12 k-mesh) on 4 vCPUs (AMD EPYC), summing to 13 s.", "revPBE+D3 relaxation (2 atoms, 7×7×7 k-mesh, 5 steps): 5 s on 4 vCPUs (AMD EPYC).", "revPBE+D3 single point with band energies, 2 runs (2 atoms, 7×7×7 k-mesh): 3 s (bands at 2 k-points) and 4 s (bands at 83 k-points) on 4 vCPUs (AMD EPYC).", "s-dftd3, D3 dispersion energies at several volumes (2 atoms): 1 s on 4 vCPUs (AMD EPYC).", "Together these used 1.7 vCPU-minutes."]}}